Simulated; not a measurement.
{"formula": "ScInO3", "space_group": "P6_3/mmc", "property": "Seebeck coefficient against doping and temperature", "of": {"carriers": "holes"}, "method": {"name": "Boltzmann equation at a constant relaxation time, on HSE06's bands with spin–orbit coupling", "program": "The DFT code and BoltzTraP2 26.3.1", "known_error": "In our only tests with gaps over 1 eV in r²SCAN, on three oxides and TiCoSb, whose gaps reach 2.2 eV, it fell short of all 14 measured coefficients, typically by a third. Our tests had bands that were fitted to HSE06's levels at fewer k-points. Our checks add no k-points between the lines that a note describes, so a value can occasionally be off by several times what they show, above all where many bands cross near an edge, as in a supercell."}, "notes": ["Each mass is that of one parabolic band with as many holes and the same conductivity or Seebeck coefficient.", "The values without an axis are for grains of all orientations side by side.", "While one sign of carrier conducts, the coefficient depends on how the relaxation time changes with energy, and not on its length. The second set of values has scattering in proportion to the density of states, which in doped crystals missed measurements by more, nearly always falling short, and sometimes had the wrong sign.", "Doping only moves the Fermi level in the static crystal's bands, which is crude at 10²¹ per cm³. Phonon drag and polarons are left out, and whether the crystal can be so doped or so heated isn't calculated.", "The remaining notes are on the crystal's structure and ground state.", "The gap in r²SCAN is typically 20 to 30% too narrow, by our tests."], "caution": "Some of these results are doubtful; see the notes after them.", "values": {"net_doping_per_cm3": [1e+18, 1e+19, 1e+20, 1e+21], "seebeck_coefficient_microvolt_per_K": {"300 K": [792, 594, 397, 214], "600 K": [880, 682, 484, 288], "900 K": [914, 715, 517, 319]}, "seebeck_coefficient_with_scattering_by_density_of_states_microvolt_per_K": {"300 K": [716, 518, 322, 148], "600 K": [841, 643, 445, 256], "900 K": [901, 702, 504, 309]}, "seebeck_coefficient_by_axis_microvolt_per_K": {"a": {"300 K": [810, 611, 415, 234], "600 K": [898, 700, 502, 305], "900 K": [930, 732, 533, 335]}, "c": {"300 K": [786, 587, 390, 206], "600 K": [872, 674, 476, 280], "900 K": [905, 707, 508, 310]}}, "conductivity_over_relaxation_time_1e18_per_ohm_m_s": {"300 K": [0.012, 0.12, 1.2, 11], "600 K": [0.01, 0.1, 0.99, 9.7], "900 K": [0.0088, 0.088, 0.88, 8.7]}, "conductivity_over_relaxation_time_by_axis_1e18_per_ohm_m_s": {"a": {"300 K": [0.005, 0.05, 0.5, 4.8], "600 K": [0.0048, 0.048, 0.47, 4.7], "900 K": [0.0046, 0.046, 0.46, 4.5]}, "c": {"300 K": [0.027, 0.27, 2.7, 24], "600 K": [0.02, 0.2, 2.0, 20], "900 K": [0.017, 0.17, 1.7, 17]}}, "fermi_level_below_the_valence_band_top_eV": {"300 K": [-0.17, -0.11, -0.05, 0.01], "600 K": [-0.41, -0.29, -0.17, -0.05], "900 K": [-0.66, -0.48, -0.3, -0.12]}, "conductivity_mass_in_electron_masses": {"300 K": [2.3, 2.3, 2.3, 2.5], "600 K": [2.8, 2.8, 2.8, 2.9], "900 K": [3.2, 3.2, 3.2, 3.2]}, "seebeck_mass_in_electron_masses": {"300 K": [10, 10, 10, 11], "600 K": [10, 10, 10, 10], "900 K": [8.6, 8.6, 8.6, 8.5]}, "highest_power_factor_over_relaxation_time_1e10_W_per_m_K2_s": {"300 K": 52, "600 K": 81, "900 K": 89}, "doping_at_that_power_factor_per_cm3": {"300 K": 1e+21, "600 K": 1e+21, "900 K": 1e+21}, "seebeck_coefficient_at_that_power_factor_microvolt_per_K": {"300 K": 214, "600 K": 288, "900 K": 319}, "gap_of_these_bands_eV": 3.93}, "structure": {"cell": {"a": 3.434, "c": 12.532}, "sites": [["Sc", "2c", "1/3", "2/3", 0.25], ["In", "2a", 0, 0, 0], ["O", "2b", 0, 0, 0.25], ["O", "4f", "1/3", "2/3", 0.0814]], "relaxed_in": "r²SCAN", "starting_structure": "a calculated one from the Alexandria database"}, "ground_state": {"method": "r²SCAN", "program": "dft", "energy_above_hull_meV_per_atom": 89, "magnetic_order": "none"}, "notes_on_the_results": {"notes": ["HSE06's levels were calculated at every k-point. A rough fit to them, from r²SCAN's bands, served only to choose the first of those k-points.", "The bands have a gap of 3.93 eV, against a gap of 2.96 eV in r²SCAN with spin–orbit coupling.", "The sums count the calculated bands' states within 1.2 eV of the band edges, with BoltzTraP2's limit on the Fermi function's argument (fd._FD_XMAX) set to 60. For the second set, our script finds the mean squared velocity at each energy in bins of 0.005 meV, on up to eight randomly shifted k-meshes.", "BoltzTraP2 interpolated the bands from 406 k-points that symmetry leaves distinct, and misses further points near the edges by about 2 meV. The crystal's lattice planes lie up to 12.5 Å apart, so each k-point near a band edge was put on a line of 12 across the zone, at right angles to those planes. As a check, the sums were repeated with lines of half as many, and with a Fourier series that is smoother from one line to the next, each time with other random shifts. That changes the given tables of Seebeck coefficients and conductivities by 2% or less, with a coefficient's size taken as at least 86 μV/K and at most 500.", "The highest power factor is sought among the dopings of 10¹⁷ to 10²¹ per cm³ that give the coefficient the carriers' own sign, and leave the Fermi level within 0.5 eV of the gap. At 300, 600 and 900 K it is still rising at one of those limits.", "The remaining notes are on the crystal's structure and ground state.", "Another structure of this formula, one from OQMD in space group R-3, lies 52 meV per atom below the crystal."]}, "run_times": {"this_property": ["r²SCAN+SOC single point with band energies, 3 runs (10 atoms, 98 k-points): from 8 s (bands at 76 k-points) to 17 s (bands at 32 k-points) on 16 vCPUs, summing to 35 s.", "r²SCAN+SOC single point with band energies, 3 runs (10 atoms, 98 k-points): from 19 s (bands at 9 k-points) to 29 s (bands at 17 k-points) on 4 vCPUs (Intel Xeon), summing to 69 s.", "Gaussian-process model of a hybrid's correction to the bands, 4 runs: 1 to 2 s each on 4 vCPUs (AMD EPYC), summing to 6 s.", "HSE06+SOC single point with band energies, 3 runs (10 atoms, 50 k-points, light settings): from 71 s (bands at 13 k-points) to 1.9 min (bands at 18 k-points) on 16 vCPUs (Intel Xeon), summing to 4.5 min.", "HSE06+SOC single point with band energies, 5 runs (10 atoms, 50 k-points, light settings): from 54 s (bands at 3 k-points) to 5.1 min (bands at 135 k-points) on 16 vCPUs (Intel Xeon), summing to 17 min.", "BoltzTraP2, band interpolation and Boltzmann transport, 3 runs (10 atoms, 12 bands): from 15 s to 19 s (both of those: 406 irreducible k-points) on 4 vCPUs (AMD EPYC), summing to 50 s.", "Together these used 6.0 vCPU-hours."]}}